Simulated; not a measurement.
{"formula": "In7GeIrO8", "space_group": "F-43m", "property": "Seebeck coefficient against doping and temperature", "of": {"carriers": "holes"}, "method": {"name": "Boltzmann equation at a constant relaxation time, on HSE06's bands with spin–orbit coupling, as our own script fitted them to its levels and r²SCAN's", "program": "The DFT code and BoltzTraP2 26.3.1", "known_error": "In our tests on 16 doped crystals with gaps under 1 eV in r²SCAN, it missed 66 measured coefficients by 20 μV/K in the median, and nine in ten by under 70."}, "notes": ["BoltzTraP2 interpolated the bands from 56 k-points that symmetry leaves distinct, and misses further points near the edges by about 1 meV.", "Each mass is that of one parabolic band with as many holes and the same conductivity or Seebeck coefficient.", "While one sign of carrier conducts, the coefficient depends on how the relaxation time changes with energy, and not on its length. The second set of values has scattering in proportion to the density of states, which in doped crystals missed measurements by more, nearly always falling short, and sometimes had the wrong sign.", "Doping only moves the Fermi level in the static crystal's bands, which is crude at 10²¹ per cm³. Phonon drag and polarons are left out, and whether the crystal can be so doped or so heated isn't calculated.", "The remaining notes are on the crystal's structure and ground state.", "The gap of an oxide of Zn, Cd, In or tetravalent Sn in r²SCAN is often half the real one."], "caution": "Some of these results are doubtful; see the notes after them.", "values": {"net_doping_per_cm3": [1e+18, 1e+19, 1e+20, 1e+21], "seebeck_coefficient_microvolt_per_K": {"300 K": [752, 554, 356, 167], "600 K": [799, 600, 402, 201], "900 K": [690, 619, 421, 220]}, "seebeck_coefficient_with_scattering_by_density_of_states_microvolt_per_K": {"300 K": [713, 516, 322, 167], "600 K": [825, 629, 431, 240], "900 K": [-748, 481, 459, 263]}, "conductivity_over_relaxation_time_1e18_per_ohm_m_s": {"300 K": [0.0059, 0.059, 0.58, 5.0], "600 K": [0.0041, 0.041, 0.41, 3.8], "900 K": [0.0036, 0.034, 0.33, 3.2]}, "undoped_seebeck_coefficient_microvolt_per_K": {"900 K": -639}, "undoped_seebeck_coefficient_with_scattering_by_density_of_states_microvolt_per_K": {"900 K": -619}, "undoped_conductivity_over_relaxation_time_1e18_per_ohm_m_s": {"900 K": 0.0063}, "undoped_carriers_of_each_sign_per_cm3": {"900 K": 4.3e+16}, "fermi_level_below_the_valence_band_top_eV": {"300 K": [-0.17, -0.11, -0.05, 0.02], "600 K": [-0.39, -0.27, -0.15, -0.02], "900 K": [-0.62, -0.44, -0.26, -0.07]}, "conductivity_mass_in_electron_masses": {"300 K": [4.8, 4.8, 4.9, 5.6], "600 K": [6.8, 6.8, 6.9, 7.4], "900 K": [8.4, 8.4, 8.4, 8.9]}, "seebeck_mass_in_electron_masses": {"300 K": [7.4, 7.4, 7.4, 7.2], "600 K": [5.3, 5.3, 5.3, 4.8], "900 K": [4.1, 4.1, 4.1, 3.8]}, "highest_power_factor_over_relaxation_time_1e10_W_per_m_K2_s": {"300 K": 14, "600 K": 15, "900 K": 15}, "doping_at_that_power_factor_per_cm3": {"300 K": 8e+20, "600 K": 1e+21, "900 K": 1e+21}, "seebeck_coefficient_at_that_power_factor_microvolt_per_K": {"300 K": 182, "600 K": 201, "900 K": 220}, "gap_of_these_bands_eV": 1.29}, "structure": {"cell": {"a": 10.162}, "sites": [["In", "4a", 0, 0, 0], ["In", "24g", 0.5007, 0.25, 0.25], ["Ge", "4b", 0.5, 0.5, 0.5], ["Ir", "4c", 0.25, 0.25, 0.25], ["O", "16e", 0.6011, 0.6011, 0.6011], ["O", "16e", 0.8796, 0.8796, 0.8796]], "relaxed_in": "r²SCAN", "starting_structure": "a calculated one from the Materials Project"}, "ground_state": {"method": "r²SCAN", "program": "dft", "energy_above_hull_meV_per_atom": 0, "magnetic_order": "none"}, "notes_on_the_results": {"notes": ["The bands are r²SCAN's, corrected by a fit to HSE06's own levels at 33 k-points. Near the edges the fit misses a point that is left out of it by about 2 meV, on average.", "The bands have a gap of 1.29 eV, against a gap of 0.71 eV in r²SCAN with spin–orbit coupling.", "Within 0.3 eV of their top, the valence bands have maxima at L (4 valleys) and at Γ (one valley, 0.07 eV lower). Valleys with a barrier of under 15 meV between them count as one.", "The undoped crystal's own electrons and holes change the coefficient by 10 μV/K or more up to 10¹⁸ per cm³ at 900 K, and the second set's often at heavier doping and lower temperature too. Those values hang on the gap, and on giving electrons and holes the same relaxation time.", "The undoped values hang on the gap, and the coefficient above all on the assumption that electrons and holes have the same relaxation time. At 900 K they hold only for a perfect crystal, since a real one's defects can outnumber so few carriers. At 900 K the coefficient can be tens of μV/K off, since the sums count no state over 18 kT from the Fermi level. At 300 and 600 K the gap is too wide for the sums to give them.", "The highest power factor is sought among the dopings of 10¹⁷ to 10²¹ per cm³ that give the coefficient the carriers' own sign, and leave the Fermi level within 0.5 eV of the gap. At 600 and 900 K it is still rising at one of those limits."]}, "run_times": {"this_property": ["r²SCAN+SOC single point with band energies, 7 runs (17 atoms, 4×4×4 k-mesh): from 19 s (bands at 2 k-points) to 50 s (bands at 52 k-points) on 16 vCPUs (AMD EPYC), summing to 3.0 min.", "Gaussian-process model of a hybrid's correction to the bands, 3 runs: 1 to 2 s each on 4 vCPUs (AMD EPYC), summing to 4 s.", "HSE06+SOC single point with band energies, 3 runs (17 atoms, 16 k-points, light settings): from 5.5 min (bands at 9 k-points) to 6.6 min (bands at 12 k-points) on 16 vCPUs (AMD EPYC), summing to 19 min.", "BoltzTraP2, band interpolation and Boltzmann transport (17 atoms, 12 bands, 56 irreducible k-points): 6 s on 4 vCPUs (AMD EPYC).", "BoltzTraP2, band interpolation and search for valleys (17 atoms, 12 bands, 56 irreducible k-points): 2 s on 4 vCPUs (AMD EPYC).", "Together these used 5.8 vCPU-hours."]}}